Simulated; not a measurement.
{"subject": "Segregation of Si in place of Al to the Σ3 (112)[1-10] symmetric tilt boundary of RhAl (CsCl type)", "series": ["Guests in place of Al at the Σ3 (112)[1-10] symmetric tilt boundary of RhAl (CsCl type), in which the guest changes", "Si in place of Al at the grain boundaries of RhAl (CsCl type), in which the boundary changes"], "method": "Plane-wave PAW r²SCAN, at a cutoff of 450 eV, with no spin–orbit coupling, zero-point energy or entropy. The periodic cell has 192 sites and one guest for every 0.87 nm² of the boundary, 9.9 Å from its images. Its size is fixed, and its second boundary, whose atoms are held, is 14.8 Å away. The learned potential PET-MAD proposed forms at the boundary from 30 starts. r²SCAN relaxed 3 of those forms, mostly the likeliest to be lowest. The perfect crystal, in a cell of 128 sites, was searched likewise. Throughout, the perfect crystal included, the guest replaces one Al atom. It may prefer another sort of site, which isn't compared here. A guest beside a vacancy wasn't tried, and a large one may lie lower there. Relaxations ran to 0.015 eV/Å, looser than the program's default, on 4 k-points with a Gaussian smearing of 0.25 eV. Each energy is a single point on 22 k-points, at a smearing of 0.15 eV, with a search for lower electronic states, extrapolated to no smearing. In those the program solves a few k-points and interpolates to the rest, which isn't its default, and the search's trials take a coarser mesh. The other cells' meshes are about as dense. The other methods are such single points on r²SCAN's lowest structures, scaled to their own volume of RhAl: PBEsol (360 eV, lengths × 0.9977) and RPBE (360 eV, lengths × 1.0142). Neighbours are an element's atoms up to 1.25 times as far as its nearest. A segregation energy is a form's energy less that of the guest's lowest form in the perfect crystal, so a negative one means that the boundary binds it. Whether the guest would dissolve or precipitate isn't tested.", "known_errors": "In our tests on 6 cases in conducting compounds, twice the area moved the lowest segregation energy by 0.03 eV on average (3% of the mean size, and at most 0.05 eV), and the change in the work of separation by 0.02 eV on average (2% of the mean size, and at most 0.03 eV). Harder searches on other potentials found a form over 0.05 eV lower, in the bulk or at the boundary, in 1 of 20 random cases, and on the faces in 1 of 20. The wider cells were of NiAl, RuAl and TiN, the searches were in those, ZrN and TaN, and neither had a silicide or an antisite.", "lab_check": "Too few measurements could be compared to pass or fail our segregation energies in conducting compounds. Against the only one, a loosely measured free energy in NiAl, r²SCAN bound the guest too strongly, by 438% of the measured size.", "clean_boundary": {"method": "r²SCAN", "crystal": "CsCl type", "sigma": 3, "disorientation_deg": 60.0, "energy_J_m2": 0.646, "excess_volume_A": 0.18, "work_of_separation_J_m2": 3.93, "roomiest_hole_radius_A": 1.9, "roomiest_hole_radius_in_the_bulk_A": 1.67, "repeat_in_coincidence_cells": 1, "found_by": "A search of 1,212 trials on interatomic potentials, ranked by the learned PET-MAD, varied the grains' slide, the boundary's number of atoms and its repeat, at the crystal's composition. r²SCAN relaxed the lowest candidates, and this is the lowest of those that ended soundly, or the simplest that ties with it."}, "in_the_perfect_crystal": [{"form": "in place of Al", "r²SCAN": {"site_without_the_guest": {"neighbours": "8 Rh at a mean 2.58 Å and 6 Al at a mean 2.98 Å", "Voronoi_volume_A3": 13.2}, "guest_to_neighbours_A": {"Rh": [2.53, 2.53, 2.53, 2.53, 2.53, 2.53, 2.53, 2.53], "Al": [3.0, 3.0, 3.0, 3.0, 3.0, 3.0]}, "guest_Voronoi_volume_A3": 12.7, "largest_move_of_the_host_A": 0.05, "guest_Bader_charge_e": 0.71}}], "at_the_boundary": [{"form": "in place of Al, 1.3 Å from the plane", "such_places_per_nm2": 9.2, "r²SCAN": {"site_without_the_guest": {"neighbours": "7 Rh at a mean 2.59 Å and 6 Al at a mean 2.93 Å", "Voronoi_volume_A3": 13.7}, "guest_to_neighbours_A": {"Rh": [2.47, 2.5, 2.52, 2.52, 2.55, 2.56, 2.57], "Al": [2.68, 2.93, 2.93, 2.98, 3.1, 3.1]}, "guest_Voronoi_volume_A3": 13.1, "largest_move_of_the_host_A": 0.1, "guest_Bader_charge_e": 0.52, "segregation_energy_eV": -0.36}}, {"form": "in place of Al, 2.5 Å from the plane (the tightest site)", "such_places_per_nm2": 9.2, "r²SCAN": {"site_without_the_guest": {"neighbours": "8 Rh at a mean 2.59 Å and 6 Al at a mean 2.98 Å", "Voronoi_volume_A3": 13.3}, "guest_to_neighbours_A": {"Rh": [2.45, 2.45, 2.5, 2.56, 2.57, 2.59, 2.59, 2.6], "Al": [2.95, 2.96, 3.02, 3.02, 3.05, 3.05]}, "guest_Voronoi_volume_A3": 12.8, "largest_move_of_the_host_A": 0.09, "guest_Bader_charge_e": 0.74, "segregation_energy_eV": -0.23}}, {"form": "in place of Al, on the plane (the roomiest site)", "such_places_per_nm2": 4.6, "r²SCAN": {"site_without_the_guest": {"neighbours": "8 Rh at a mean 2.64 Å and 6 Al at a mean 3.03 Å", "Voronoi_volume_A3": 14.2}, "guest_to_neighbours_A": {"Rh": [2.5, 2.52, 2.61, 2.61, 2.62, 2.62, 2.62, 2.62], "Al": [3.05, 3.05, 3.06, 3.06, 3.07, 3.07]}, "guest_Voronoi_volume_A3": 13.7, "largest_move_of_the_host_A": 0.08, "guest_Bader_charge_e": 0.55, "segregation_energy_eV": -0.19}}], "lowest_form": {"segregation_energy_eV": {"r²SCAN": -0.36, "PBEsol": -0.34, "RPBE": -0.34}, "agreement": "The methods agree on the sign. In r²SCAN, PBEsol and RPBE the boundary binds the guest. They span 0.02 eV, or 6% of the largest."}, "cohesion": {"method": "The cell is parted at the weakest cut that was found for the clean boundary (others may be as weak) by 13 Å of vacuum, with a dipole correction, and relaxed. The change in the work of separation is the guest's energy on the faces less that in its lowest form at the boundary (Rice and Wang's measure), so a positive one strengthens it and a negative one embrittles it. This is ideal brittle parting, with no plasticity, and it matters only as far as the guest gathers there. r²SCAN relaxed 3 of the potential's forms on the faces.", "lab_check": "Too few measurements could be compared to pass or fail our changes to cohesion in conducting compounds. r²SCAN had the right sign for 0 of 2 guests that mechanical tests find to strengthen NiAl's boundaries, or for 2 of 2 with the guest left where the cut finds it. No other compound was checked.", "with_the_guest_in_its_lowest_form_on_or_just_under_either_face": {"form": "in place of Al, in the outermost plane of a face that ends in Al and Rh", "r²SCAN": {"site_without_the_guest": {"neighbours": "5 Rh at a mean 2.55 Å and 3 Al at a mean 2.92 Å"}, "guest_to_neighbours_A": {"Rh": [2.44, 2.44, 2.44, 2.47, 2.49], "Al": [2.84, 2.91, 2.91]}, "largest_move_of_the_host_A": 0.13, "guest_Bader_charge_e": 0.53, "change_in_work_function_eV": 0.05, "segregation_energy_eV": -1.0}, "change_in_work_of_separation_eV_per_guest": {"r²SCAN": -0.64, "PBEsol": -0.52, "RPBE": -0.56}, "at_this_coverage": {"r²SCAN": {"J_m2": -0.12, "percent_of_the_clean_work": -3.0}}, "agreement": "The methods agree on the sign. In r²SCAN, PBEsol and RPBE it lowers the work of separation of the boundary. They span 0.12 eV, or 19% of the largest."}, "with_the_guest_left_where_that_cut_finds_it": "the same form"}, "structure": {"about": "The lowest form at the boundary, relaxed in r²SCAN, in Å, from the guest outwards. The boundary is normal to z.", "cell": [[8.425, 5.159, 0.0], [-8.425, 5.159, 0.0], [0.0, 0.0, 29.547]], "atoms": "Si 0.00 0.00 0.00; Rh 0.00 -2.47 -0.02; Rh 0.00 -0.77 -2.38; Rh 2.07 0.88 -1.12; Rh -2.07 0.89 -1.12; Rh 0.00 2.55 0.00; Rh -2.04 -0.80 1.33; Rh 2.05 -0.80 1.33; Al 0.00 0.08 2.68; Al -2.13 -1.67 -1.13; Al 2.13 -1.67 -1.13; Al 0.00 1.80 -2.38; Al -2.12 1.79 1.39; Al 2.12 1.79 1.39; Rh 0.00 -2.50 2.74; Rh 0.00 2.67 2.76; Al 0.00 -3.37 -2.36; Al 2.11 0.08 -3.58; Al -2.11 0.08 -3.58; Al -4.21 0.03 0.03; Al 4.21 0.03 0.03; Al -2.10 -3.38 1.37; Al 2.10 -3.38 1.37; Al 2.10 3.49 -1.10; Al -2.10 3.49 -1.10; Rh 2.10 0.93 3.87; Rh -2.11 0.93 3.87; Al -2.10 -1.63 3.84; Al 2.10 -1.63 3.84; Rh 2.10 -2.51 -3.58; Rh -2.11 -2.51 -3.59; Rh 0.00 0.94 -4.80; Rh 4.21 -0.79 -2.40; Rh -4.21 -0.79 -2.40; Rh -4.22 -2.53 -0.01; Rh 4.22 -2.53 -0.01; Rh 2.11 2.65 -3.58; Rh -2.11 2.65 -3.58; Rh 0.00 4.37 -2.40; Al -4.21 0.06 2.71; Al 4.21 0.06 2.70; Al 0.00 -1.64 -4.80; Al 4.21 1.78 -2.36; Al -4.21 1.78 -2.36; Al 0.00 -5.15 0.04; Rh 0.00 -0.76 5.14; Al 0.00 1.81 5.10; Rh -4.20 -2.50 2.74; Rh 4.20 -2.50 2.74; Al 2.11 3.53 3.85; Al -2.11 3.53 3.85; Al 0.00 -5.10 2.71; Al 0.00 3.52 -4.80; Al 0.00 -3.35 5.10; Rh 0.00 -4.22 -4.80; Rh 2.10 -0.77 -6.02; Rh -2.11 -0.77 -6.02; Rh 4.21 0.95 -4.80; Rh -4.22 0.95 -4.80; Rh 6.33 0.91 -1.14; Rh -6.33 0.91 -1.14; Rh -6.31 -0.81 1.37; Rh 6.32 -0.81 1.37; Al 4.21 -1.64 -4.81; Al -4.21 -1.64 -4.81; Al 2.10 1.81 -6.02; Al -2.11 1.81 -6.02; Al 2.10 0.10 6.31; Al -2.11 0.10 6.31; Rh 4.21 -0.76 5.14; Rh -4.21 -0.76 5.14; Rh 0.00 4.40 5.15; Al 4.21 1.81 5.09; Al -4.21 1.81 5.09; Rh 2.10 -2.48 6.32; Rh -2.11 -2.48 6.32; Rh 2.11 2.67 6.32; Rh -2.11 2.67 6.32; Al 2.10 -3.35 -6.02; Al -2.11 -3.35 -6.02; Al 0.00 0.09 -7.23; Al 6.32 0.08 -3.57; Al -6.32 0.08 -3.57; Rh 6.32 0.93 3.88; Rh -6.32 0.93 3.88; Rh 0.00 0.97 7.54; Rh 0.00 -2.49 -7.23; Rh 0.00 2.67 -7.22; Al 0.00 -1.62 7.54; Al 0.00 3.54 7.54; Al 4.21 0.09 -7.23; Al -4.22 0.09 -7.23; Rh 0.00 -4.19 7.55; Rh 4.21 0.96 7.54; Rh -4.21 0.96 7.54; Rh 4.21 -2.49 -7.23; Rh -4.22 -2.49 -7.23; Rh 6.32 -0.77 -6.01; Rh 2.10 0.96 -8.45; Rh -6.32 -0.77 -6.01; Rh -2.11 0.96 -8.45; Al 4.21 -1.62 7.54; Al -4.21 -1.62 7.54; Al 0.00 -5.06 -7.23; Al 2.10 -1.62 -8.46; Al -2.11 -1.62 -8.46; Al 6.32 0.10 6.31; Al -6.32 0.10 6.31; Rh 2.10 -0.76 8.75; Rh -2.11 -0.76 8.75; Al 2.10 1.82 8.75; Al -2.11 1.82 8.75; Al 2.10 3.53 -8.46; Al -2.11 3.53 -8.46; Al 2.10 -3.34 8.75; Al -2.11 -3.34 8.75; Rh -0.01 -0.76 -9.63; Al -0.01 1.83 -9.68; Al 0.00 0.11 9.97; Al -0.01 -3.33 -9.68; Rh 0.00 -2.48 9.96; Rh 0.00 2.68 9.97; Rh 4.21 -0.76 -9.63; Rh -4.22 -0.76 -9.63; Rh -0.01 4.40 -9.63; Rh 6.31 0.96 -8.45; Rh -6.32 0.96 -8.45; Al 4.21 1.83 -9.68; Al -4.22 1.83 -9.68; Al 4.21 0.11 9.97; Rh 6.32 -0.76 8.76; Al -4.22 0.11 9.97; Rh -6.32 -0.76 8.76; Rh 4.21 -2.48 9.96; Rh -4.22 -2.48 9.96; Al 2.10 0.11 -10.92; Al -2.11 0.11 -10.92; Al 0.00 -5.05 9.97; Rh 2.10 -2.45 -10.89; Rh -2.11 -2.45 -10.89; Rh 2.10 2.71 -10.89; Rh -2.11 2.71 -10.89; Rh 2.10 0.97 11.19; Rh -2.11 0.97 11.19; Al 2.10 -1.61 11.20; Al -2.11 -1.61 11.20; Al 2.10 3.55 11.20; Al -2.11 3.55 11.20; Rh -0.01 0.98 -12.03; Al -0.01 -1.58 -12.07; Rh -0.01 -0.75 12.37; Al -0.01 1.84 12.41; Al -0.01 3.58 -12.07; Al 6.31 0.11 -10.92; Al -6.32 0.11 -10.92; Rh -0.01 -4.17 -12.03; Rh 4.21 0.98 -12.03; Rh -4.22 0.98 -12.03; Al -0.01 -3.32 12.41; Al 4.21 -1.58 -12.07; Al -4.22 -1.58 -12.07; Rh 6.31 0.97 11.19; Rh -6.32 0.97 11.19; Rh 4.21 -0.75 12.37; Rh -4.22 -0.75 12.37; Rh -0.01 4.41 12.37; Al 4.21 1.84 12.41; Al -4.22 1.84 12.41; Rh 2.10 -0.71 -13.40; Rh -2.11 -0.71 -13.40; Al 2.10 1.86 -13.40; Al -2.11 1.86 -13.40; Al 2.10 0.12 13.66; Al -2.11 0.12 13.66; Al 2.10 -3.30 -13.40; Al -2.11 -3.30 -13.40; Rh 2.10 -2.45 13.63; Rh -2.11 -2.45 13.63; Rh 2.10 2.71 13.63; Rh -2.11 2.71 13.63; Rh -0.01 0.98 14.77; Al -0.01 -1.58 -14.74; Rh 6.31 -0.71 -13.40; Rh -6.33 -0.71 -13.40; Al 6.31 0.12 13.66; Al -6.32 0.12 13.66; Al -0.01 3.58 -14.74; Rh -0.01 -4.17 14.77; Rh 4.21 0.98 14.77; Rh -4.22 0.98 14.77; Al 4.21 -1.58 -14.74; Al -4.22 -1.58 -14.74"}, "run_times": ["relaxations with the learned potential PET-MAD, which propose the guest's sites, 3 runs (128 to 192 atoms): 46 to 99 s each on 16 vCPUs (AMD EPYC, Intel Xeon).", "r²SCAN relaxation, 7 runs (128 to 192 atoms): 104 to 260 s each on 8 vCPUs (AMD EPYC).", "r²SCAN single point, with a search for lower electronic states, in the DFT code (128 atoms): 32 s on one H100.", "r²SCAN single point, with a search for lower electronic states, in the DFT code, 4 runs (128 to 192 atoms): 351 to 699 s each on 16 vCPUs (AMD EPYC, Intel Xeon).", "PBEsol stresses of the perfect crystal, for its lattice, in the DFT code (2 atoms): 10 s on 16 vCPUs (AMD EPYC).", "PBEsol single point, with a search for lower electronic states, in the DFT code, 2 runs (128 to 192 atoms): 189 to 410 s each on 16 vCPUs (Intel Xeon).", "PBEsol single point, with a search for lower electronic states, in the DFT code, 3 runs (128 to 192 atoms): 21 to 28 s each on one H100.", "RPBE stresses of the perfect crystal, for its lattice, in the DFT code (2 atoms): 8 s on 16 vCPUs (AMD EPYC).", "RPBE single point, with a search for lower electronic states, in the DFT code, 2 runs (128 to 192 atoms): 96 to 436 s each on 16 vCPUs (AMD EPYC, Intel Xeon).", "RPBE single point, with a search for lower electronic states, in the DFT code, 3 runs (128 to 192 atoms): 17 to 28 s each on one H200.", "r²SCAN single point, with a search for lower electronic states, in the DFT code, 4 runs (192 atoms): 46 to 66 s each on one H200.", "r²SCAN relaxation (192 atoms): 16 s on one H100.", "r²SCAN relaxation, 3 runs (192 atoms): 171 to 306 s each on 16 vCPUs (AMD EPYC).", "r²SCAN relaxation (192 atoms): 14 s on one H200.", "PBEsol single point, with a search for lower electronic states, in the DFT code (192 atoms): 27 s on one H200.", "RPBE single point, with a search for lower electronic states, in the DFT code (192 atoms): 38 s on one H100."]}